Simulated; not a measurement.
{"formula": "EuSb2O4Cl", "space_group": "P4/mmm", "property": "relaxed structure and formation energy", "method": {"name": "r²SCAN", "program": "dft", "known_error": "On oxides and halides in our tests, it missed measured formation enthalpies by 0.07 eV per atom and volumes by 1% on average. Its competing phases and elements may have used any of our builds. Put on one zero, their energies agreed within 0.13 meV per atom in nine of ten, but about one magnetic run in fifty ended in another state."}, "notes": ["A learned potential took the relaxation's first steps, and DFT finished it. No distortion of lower symmetry was looked for, except any that an order of spins or orbitals brings, so the crystal may be unstable against one.", "The values with spin–orbit coupling rest on a further run, with no atom moved and the spins started along c. All the others leave it out.", "The hull is built from a list of measured and predicted phases of these elements, in the same method. Most of those were relaxed by a learned potential and then loosely by DFT, which in a few left the potential's cell as it was.", "r²SCAN puts Eu's filled 4f levels too high, which narrows the gap of a compound of divalent Eu or closes it, and its volume can be 5% too small. It also binds trivalent Eu too weakly, by about 0.6 eV for each Eu atom beyond its usual error, in our test against measurement.", "Its gap is called direct or indirect in the zone of the magnetic cell, which is twice as large as the crystal's primitive cell and folds its bands.", "Beside the open 4f shell of trivalent Ce, Eu or Yb, the gap in r²SCAN usually opens at the 4f levels, and was 4 to 8 times too narrow in our tests on five oxides.", "r²SCAN can choose the wrong magnetic order, or give one to a crystal that really has none."], "caution": "Some of these results are doubtful; see the notes after them.", "values": {"formation_energy_eV_per_atom": -1.978, "energy_above_hull_meV_per_atom": 33, "cohesive_energy_eV_per_atom": 4.47, "band_gap_eV": 0.13, "gap_is_direct": true, "least_direct_gap_eV": 0.13, "density_g_per_cm3": 6.43, "volume_Å3_per_atom": 15.98, "magnetic_order": "antiferromagnetic", "kind_of_order_is_decided_in_this_method": true, "net_moment_μB_per_formula_unit": 0.0, "formation_energy_with_spin_orbit_eV_per_atom": -1.976, "band_gap_with_spin_orbit_eV": 0.16, "dimensions_of_bonding": 3, "is_polar": false, "nearest_neighbours_Å": {"Sb–O": 2.16, "Eu–O": 2.39, "Sb–Cl": 3.32}, "neighbours": {"Eu": "8 O at 2.39 Å [EuO₈ cube]", "Sb": "4 O at 2.16 Å and 4 Cl at 3.32 Å", "O": "2 Sb at 2.16 Å (123° apart) and 2 Eu at 2.39 Å", "Cl": "8 Sb at 3.32 Å"}, "shortest_distances_of_other_pairs_Å": {"Eu–Sb": 3.66, "Eu–Eu": 3.8, "Sb–Sb": 3.8}, "lowest_mixture_of_other_formulas": [{"formula": "Sb2O3", "space_group": "Fd-3m", "share_of_atoms": 0.519, "formation_energy_eV_per_atom": -1.406, "structure_is_from": "the Materials Project"}, {"formula": "Eu5Sb3O14", "space_group": "R-3m", "share_of_atoms": 0.296, "formation_energy_eV_per_atom": -2.626, "structure_is_by_analogy": true}, {"formula": "Eu6Cl13", "space_group": "C2/c", "share_of_atoms": 0.183, "formation_energy_eV_per_atom": -2.754, "structure_is_by_analogy": true}, {"formula": "Sb", "share_of_atoms": 0.002}], "energy_above_that_mixture_meV_per_atom": 33}, "structure": {"cell": {"a": 3.799, "c": 8.86}, "sites": [["Eu", "1a", 0, 0, 0], ["Sb", "2h", 0.5, 0.5, 0.2806], ["O", "4i", 0, 0.5, 0.1644], ["Cl", "1b", 0, 0, 0.5]], "relaxed_in": "r²SCAN", "before_relaxation": {"source": "a calculated one from the Alexandria database", "space_group": "P4/mmm", "cell": {"a": 3.827, "c": 9.016}, "sites": [["Eu", "1a", 0, 0, 0], ["Sb", "2h", 0.5, 0.5, 0.2803], ["O", "4i", 0, 0.5, 0.1667], ["Cl", "1b", 0, 0, 0.5]]}}, "notes_on_the_results": {"notes": ["Through its 8 O, Eu shares edges with 4 Eu and 8 Sb. Through its 4 O and 4 Cl, Sb shares faces with 5 Sb, edges with 4 Eu and 4 Sb, and corners with 8 Sb.", "The formation energy is relative to distorted bcc Eu (antiferromagnetic in r²SCAN), rhombohedral Sb, O₂ molecules and Cl₂ molecules.", "Another structure of this formula, one built by analogy with a form of YSb₂O₄Cl, in space group P42_12, lies 32 meV per atom below the crystal. That structure has a formation energy of −2.010 eV per atom and 17.3 Å³ per atom, and is listed with 32 atoms in its primitive cell. On its own mesh of k-points, that structure's gap is zero in r²SCAN (a full calculation may find another magnetic order, and a gap that differs by about 1 eV).", "Its Eu has a moment of about 6 μB, which marks it as trivalent, or nearly so. The real trivalent ion has no moment in its ground state, since its orbital moment, which is left out here, cancels its spin. r²SCAN also puts its one empty majority-spin 4f level at or just above the Fermi level, which closes any real gap or makes it far too narrow.", "Spin–orbit coupling changes the gap by at most a third, and on average narrows the direct gaps by under a third of the least one, so the bands are taken not to be inverted by it."]}, "run_times": {"relaxation_and_ground_state": ["The learned potential PET-OMat, first guess at the structure, which DFT may not use (8 atoms): 8 s on 4 vCPUs (AMD EPYC).", "r²SCAN single point, 8 runs (spin-polarised): from 12 s (8 atoms, 72 k-points) to 33 s (16 atoms, 72 k-points, light settings) on 4 vCPUs (Intel Xeon), summing to 3.0 min.", "r²SCAN relaxation, 4 runs (spin-polarised): from 17 s (8 atoms, 648 k-points, 2 steps) to 30 s (16 atoms, 400 k-points, 2 steps) on 16 vCPUs (Intel Xeon), summing to 86 s.", "r²SCAN single point with band energies, 2 runs (16 atoms, 400 k-points, spin-polarised): 14 s (bands at 8 k-points) and 33 s (bands at 60 k-points) on 16 vCPUs.", "r²SCAN single point with band energies (16 atoms, 75 k-points, bands at 11 k-points, spin-polarised): 24 s on 4 vCPUs (Intel Xeon).", "r²SCAN+SOC single point with band energies, 2 runs (16 atoms, 75 k-points): 20 s (bands at 11 k-points) and 35 s (with a search for the band edges over many further k-points) on 16 vCPUs (Intel Xeon).", "Together these used 64 vCPU-minutes."]}}